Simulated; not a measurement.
{"property": "formation energy and charge levels of a defect in a 2D semiconductor or insulator", "host": "monolayer h-BN (honeycomb)", "formula": "BN", "defect": "O on a site of N", "symbol": "O_N", "series": ["Atoms on a site of N, in monolayer h-BN, with what is put in changing", "Monolayers with O on the site of an anion, with the host changing"], "method": "Plane-wave PAW DFT in our DFT code, on a free-standing monolayer that repeats only in its plane, with no symmetry and no vibrations. r²SCAN+rVV10 made 50 rough relaxations in a cell of 50 sites at one k-point, from different sites, remade bonds, random moves and net spins, and from the lowest neutral shapes among 120 relaxations in the learned potential PET-MAD and in another. r²SCAN+rVV10 relaxed the lowest few at each charge in the main cell of 162 sites at Γ, and HSE06, which has no dispersion here, relaxed the lowest few of those, and each charge's shape at the next. r²SCAN+rVV10 also tried HSE06's lowest. rev-vdW-DF2 relaxed only r²SCAN+rVV10's lowest, or failing that HSE06's. Each of these three functionals has its own lattice, which is held. Forces were brought under 0.025 eV/Å. The charges from −2 to +2 were tried. The screened hybrid is a single point on HSE06's structure. It is r²SCAN with a share of exact exchange that follows the sheet's calculated screening, from 18% at short range to 100% at long range. Spin–orbit coupling is only in the values that name it, which are single points with any moment along the normal. Each listed charge's lowest state in the main cell was tested by our DFT code's search for lower electronic states. A charged cell is corrected to a lone defect by our own form of the dielectric-slab correction (after Komsa and others, Phys. Rev. X 4, 031044), with r²SCAN+rVV10's static polarisabilities and the far atoms' potentials.", "lab_check_and_known_error": "This kind missed its lab check for levels, sites and ionisation energies, and passed it for the type of doping. The levels were measured by tunnelling in Mo and W dichalcogenides on substrates, while these sheets are free, and are themselves uncertain by 0.1 to 0.35 eV. With spin–orbit shifts added, HSE06's one-electron levels missed 21 measured depths by 0.30 eV on average (14% of the gap, against a mark of 10%), mostly by being shallower, and ordered 87% of clearly different pairs rightly. Its charge transition levels missed 12 by 0.29 eV (15%), the screened hybrid's by 0.27 (14%), and both ordered only 55% rightly. HSE06 had the measured type of doping in 24 of 26 cases, and the site, shape or spin in 10 of 14, some of them measured on thicker crystals, and two hosts' ionisation energies missed by 3% on average. Before doubtful measurements were set aside those were 25 of 29, 10 of 15 and, for three hosts, 6%. No formation energy was checked against a measurement. In r²SCAN+rVV10, and mostly in Mo and W dichalcogenides, a cell about twice as large moved formation energies and levels by 0.02 eV on average (under 1% of the mean energy or gap), though a shallow carrier's can move by 0.2. In that functional VASP repeated 49 formation energies to 0.02 eV on average (0.7% of their mean size), and 99 levels to under 0.01 eV (0.3% of the gap). In 59 cases from across this kind, a search with three times the starts found an HSE06 state that was over 0.1 eV lower (4% of a typical gap) at 10 of 195 charges, by up to 0.85 eV, though at none in a Mo or W dichalcogenide.", "definitions": "A defect counts as named while its guests stay near their sites and no other atom leaves its own by most of a bond. Other defects of the same atoms, such as swaps, weren't searched in full. Charge transition levels are thermodynamic, between the lowest shapes and spins found at each charge, and include the weakly screened energy of charging a sheet in vacuum. Of the band gaps, only the screened hybrid's and G₀W₀'s have that energy too, so a level just beyond another method's edge (a negative depth) can be inside a free sheet's gap. The screened hybrid's depths can be a few tenths of an eV too large, as its gap is mostly wider than G₀W₀'s and lacks spin–orbit coupling. A substrate or a dielectric would narrow the gap, and make donors and acceptors shallower. A carrier spreads over the cell if its mean weight on the outer half of the atoms is over 60% of that on all. A charge that is only such a carrier isn't counted, and a method that doesn't hold a charge has no value for its levels. A defect that is positive at mid-gap acts as a donor, and one that is negative as an acceptor, while a neutral one may still be a deep trap. There two charges are given where a level lies within 0.1 eV, and a neutral defect's spread carrier counts as given up. The screening length is 2π times the in-plane polarisability. One-electron levels are Kohn–Sham eigenvalues above that method's valence band, aligned by the far atoms with no charge correction. They're among the ten bands on either side of the last filled one, less those that spread over the cell. Without spin or spin–orbit coupling each holds two electrons. HSE06's solid reservoirs have r²SCAN+rVV10's cells, which are scaled to its own minimum unless they hold layers, chains or molecules. In a limit that is rich in one of the host's elements, the monolayer sets the other's, and no further compound is considered. A method in which the monolayer is unstable against its elements has no such limits. Heights count from the bent sheet, and nearest atoms are in Å from the defect's middle, with z along the normal. Moments are Hirshfeld's. A small v is a vacancy.", "notes": ["The bottom of this sheet's conduction band is a weakly bound state near the vacuum level, so depths from it are less sure.", "At the charge +2, r²SCAN+rVV10 didn't hold a further hole at the defect.", "At the charge -2, r²SCAN+rVV10 didn't hold a further electron at the defect."], "host_values": {"lattice_constants_Å": {"HSE06": [2.495], "r²SCAN+rVV10": [2.499], "rev-vdW-DF2": [2.509]}, "bonds_in_HSE06_Å": {"B–N": [1.44]}, "band_gap_eV": {"HSE06": 5.67, "screened hybrid": 7.72, "r²SCAN+rVV10": 5.21, "rev-vdW-DF2": 4.36, "r²SCAN+rVV10 with spin–orbit coupling": 5.21, "G₀W₀ from r²SCAN, on HSE06's structure": 7.34}, "valence_band_from_the_vacuum_eV": {"HSE06": -6.57, "screened hybrid": -7.85, "r²SCAN+rVV10": -6.04, "rev-vdW-DF2": -5.97, "r²SCAN+rVV10 with spin–orbit coupling": -6.04}, "static_screening_length_in_r²SCAN+rVV10_Å": 8.6, "formation_energy_eV_per_formula_unit": {"HSE06": -2.67, "r²SCAN+rVV10": -2.69, "rev-vdW-DF2": -2.55}}, "formation_energy_when_neutral_eV": {"from O₂ gas and N₂ gas": {"HSE06": 1.54, "r²SCAN+rVV10": 1.39, "rev-vdW-DF2": 1.35}, "on the two limits": "They are lower bounds, since a guest's own compounds with the host's elements may form first, which can raise them by several eV.", "B-rich, with O from O₂ gas": {"HSE06": -1.13, "r²SCAN+rVV10": -1.3, "rev-vdW-DF2": -1.2}, "N-rich, with O from O₂ gas": {"HSE06": 1.54, "r²SCAN+rVV10": 1.39, "rev-vdW-DF2": 1.35}}, "charge_with_the_Fermi_level_at_mid_gap": {"HSE06": "+1", "screened hybrid": "+1", "r²SCAN+rVV10": "+1", "rev-vdW-DF2": "+1"}, "charges_stable_within_the_gap": {"HSE06": [1, 0], "screened hybrid": [1, 0]}, "charge_transition_levels": [{"transition": "(+1/0)", "from_the_vacuum_eV": {"HSE06": -2.56, "screened hybrid": -2.68, "r²SCAN+rVV10": -2.68, "rev-vdW-DF2": -2.86, "r²SCAN+rVV10 with spin–orbit coupling": -2.68}, "above_the_valence_band_eV": {"HSE06": 4.01, "screened hybrid": 5.17, "r²SCAN+rVV10": 3.36, "rev-vdW-DF2": 3.11, "r²SCAN+rVV10 with spin–orbit coupling": 3.36}, "below_the_conduction_band_eV": {"HSE06": 1.66, "screened hybrid": 2.55, "r²SCAN+rVV10": 1.84, "rev-vdW-DF2": 1.25, "r²SCAN+rVV10 with spin–orbit coupling": 1.84}}, {"transition": "(0/-1)", "caution": "Some of these results are doubtful; see the notes after them.", "from_the_vacuum_eV": {"HSE06": 0.04, "screened hybrid": 0.32, "rev-vdW-DF2": -1.06}, "above_the_valence_band_eV": {"HSE06": 6.61, "screened hybrid": 8.17, "rev-vdW-DF2": 4.91}, "below_the_conduction_band_eV": {"HSE06": -0.94, "screened hybrid": -0.45, "rev-vdW-DF2": -0.55}, "notes_on_the_results": {"caution": ["In HSE06, the screened hybrid and rev-vdW-DF2 electrons reach far into the cell's vacuum, so that state may not be bound."]}}], "agreement_of_the_methods": "HSE06, r²SCAN+rVV10 and rev-vdW-DF2 agree on the sign of the formation energy from the elements, and span 0.19 eV, or 12% of the largest. HSE06, screened hybrid, r²SCAN+rVV10 and rev-vdW-DF2 agree on its charge at mid-gap. From the vacuum, the 4 functionals' (+1/0) levels span 0.30 eV, or 5% of HSE06's gap. From the vacuum, the 3 functionals' (0/-1) levels span 1.38 eV, or 24% of HSE06's gap.", "states": [{"charge": 1, "method": "HSE06", "net_spin_μB": 0, "structure": "One O lies on a site of N, with 3 B at 1.49 Å.", "Bader_charges_e": ["O -1.64"], "one_electron_levels_in_the_gap_eV": {"HSE06": ["5.19: empty, 74% on B, 20% on N, 6% on O", "5.35 (×3): empty, 65% on B, 29% on N, 6% on O"], "r²SCAN+rVV10 with spin–orbit coupling": ["4.45 (×2): empty", "4.59 (×4): empty", "4.87 (×2): empty", "5.06 (×4): empty", "5.17 (×2): empty"]}, "charge_correction_eV": 0.89, "nearest_atoms": ["O 0.00 0.00 0.00", "B 1.29 0.74 0.00", "B 0.00 -1.49 0.00", "B -1.29 0.74 0.00", "N -1.24 2.15 0.00", "N 1.24 -2.15 0.00", "N 2.48 0.00 0.00", "N 1.24 2.15 0.00", "N -2.48 0.00 0.00", "N -1.24 -2.15 0.00", "B 2.51 -1.45 0.00", "B 0.00 2.89 -0.01", "B -2.51 -1.45 0.00"]}, {"charge": 0, "method": "HSE06", "net_spin_μB": 1, "structure": "One O lies 0.09 Å along the normal and 0.05 Å sideways from a site of N, with 3 B at 1.44 (×2) and 1.63 Å. The sheet bends by 0.3 Å across the cell.", "largest_moments_μB": ["B 0.56", "O 0.07", "N 0.06", "N 0.06"], "Bader_charges_e": ["O -1.66"], "one_electron_levels_in_the_gap_eV": {"HSE06": ["3.69: up, filled, 71% on B, 21% on N, 8% on O"], "r²SCAN+rVV10 with spin–orbit coupling": ["3.42: filled", "5.16 (×2): empty"]}, "nearest_atoms": ["O 0.00 0.00 -0.05", "B -0.03 -1.44 -0.05", "B 1.23 0.75 -0.05", "B -1.33 0.77 -0.60", "N 1.21 -2.13 0.00", "N 2.45 0.02 0.00", "N 1.19 2.16 -0.09", "N -1.28 -2.12 -0.09", "N -1.29 2.19 -0.23", "N -2.54 0.02 -0.23", "B 2.46 -1.42 0.01", "B -0.07 2.90 -0.12", "B -2.54 -1.39 -0.12"]}, {"charge": -1, "method": "HSE06", "net_spin_μB": 0, "structure": "One O lies on a site of N, with 3 B at 1.48 Å.", "Bader_charges_e": ["O -1.94"], "one_electron_levels_in_the_gap_eV": {"HSE06": ["5.26: filled, 50% on B, 45% on N, 5% on O"]}, "charge_correction_eV": 1.38, "nearest_atoms": ["O 0.00 0.00 -0.04", "B 0.00 -1.48 -0.04", "B -1.28 0.74 -0.04", "B 1.28 0.74 -0.04", "N -1.24 2.15 -0.04", "N 1.24 -2.15 -0.04", "N 2.48 0.00 -0.04", "N 1.24 2.15 -0.04", "N -2.48 0.00 -0.04", "N -1.24 -2.15 -0.04", "B 2.50 -1.44 -0.04", "B 0.00 2.89 -0.04", "B -2.50 -1.44 -0.04"]}], "run_times": ["r²SCAN+rVV10 single point in our DFT code (50 atoms): 9 s on 4 vCPUs (AMD EPYC).", "r²SCAN+rVV10 rough relaxations of the search, up to eight in turn, in our DFT code, 12 runs (50 atoms): 14 to 2,696 s each on 4 vCPUs (AMD EPYC, Intel Xeon).", "relaxations with a learned potential, and not DFT (50 atoms): 10 s on one shared H100.", "relaxations with the learned potential PET-MAD, and not DFT (50 atoms): 66 s on 16 vCPUs (Intel Xeon).", "r²SCAN+rVV10 single point in our DFT code, 4 runs (162 atoms): 23 to 46 s each on 16 vCPUs (AMD EPYC).", "r²SCAN+rVV10 relaxation in our DFT code, 6 runs (162 atoms): 60 to 5,451 s each on 16 vCPUs (AMD EPYC, Intel Xeon).", "HSE06 single point in our DFT code (162 atoms): 16 s on one H200.", "HSE06 relaxation in our DFT code, 3 runs (162 atoms): 119 to 623 s each on 16 vCPUs (AMD EPYC).", "HSE06 search for a lower electronic state in our DFT code, 3 runs (162 atoms): 571 to 1,464 s each on 16 vCPUs (AMD EPYC).", "r²SCAN+rVV10 search for a lower electronic state in our DFT code, 2 runs (162 atoms): 94 to 114 s each on 16 vCPUs (AMD EPYC).", "screened hybrid single point in our DFT code (162 atoms): 33 s on one H200.", "screened hybrid single point with a search for a lower electronic state in our DFT code, 2 runs (162 atoms): 534 to 1,768 s each on 16 vCPUs (AMD EPYC).", "rev-vdW-DF2 single point in our DFT code (162 atoms): 27 s on 16 vCPUs (AMD EPYC).", "rev-vdW-DF2 relaxation with a search for a lower electronic state in our DFT code, 3 runs (162 atoms): 59 to 241 s each on 16 vCPUs (AMD EPYC).", "r²SCAN+rVV10 spin–orbit single point in our DFT code (162 atoms): 14 s on one H200.", "r²SCAN+rVV10 spin–orbit single point with a search for a lower electronic state in our DFT code, 2 runs (162 atoms): 43 to 174 s each on 32 vCPUs (AMD EPYC).", "screened hybrid single point with a search for a lower electronic state in our DFT code, in which at least one calculation stopped for want of memory (162 atoms): 1,104 s on 16 vCPUs (AMD EPYC).", "screened hybrid single point with a search for a lower electronic state in our DFT code (162 atoms): 1,953 s on 60 vCPUs (Intel Xeon)."]}